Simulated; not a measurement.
{"formula": "Ra2La3Cu2AmO10", "space_group": "Amm2", "property": "relaxed structure and formation energy", "method": {"name": "r²SCAN+U (U = 3 eV on Cu)", "program": "dft", "known_error": "On oxides, oxysalts and halides of mono- and divalent Cu in our tests, each left out of the fit of its elements' energies, it missed measured formation enthalpies by 0.02 eV per atom on average."}, "notes": ["DFT took every step of the relaxation. No distortion of lower symmetry was looked for, except any that an order of spins or orbitals brings, so the crystal may be unstable against one.", "The values with spin–orbit coupling rest on a further run, with no atom moved and the spins started along c. All the others leave it out. With Pa to Cm we haven't tested the coupling's effect on the formation energy against measurement, and it can differ much between functionals and between programs.", "The hull is built from a list of measured and predicted phases of these elements, in the same method. Most of those were relaxed by a learned potential and then loosely by DFT, which in a few left the potential's cell as it was.", "The energies of the metals with a U, and of O₂, F₂ and Cl₂, each have a shift that is fitted to measured formation enthalpies.", "The density takes Am's mass number as 243.", "A label such as La1 counts that element's sites, in the structure's order.", "Our list of phases has no other structure of this formula, so none was compared.", "Nearly all the compounds of Am and Ra from which the hull is built are copies of like elements' compounds, so a missing competing phase is likelier than usual.", "A partly filled 5f shell has several states in r²SCAN, and a calculation can end in one that is up to 0.1 eV per atom above the lowest, with another gap and another ranking of the magnetic orders. In our tests against measurement, r²SCAN bound trivalent americium too weakly, by about 0.8 eV for each Am atom, and tetravalent by 0.4. So it can make americium divalent where it really isn't.", "The moments on americium are the spins alone, without the orbital moment. In trivalent americium, the usual kind, the orbital moment cancels the spin, so americium may really have no moment.", "Radium and americium have no stable isotopes, so this crystal is radioactive.", "Its two gaps alone don't show whether spin–orbit coupling has inverted the bands.", "With spin–orbit coupling a gap in r²SCAN+U is usually too narrow, unless the bands are inverted, so it needn't be nearer the real one than the gap without.", "r²SCAN+U can choose the wrong magnetic order, or give one to a crystal that really has none."], "caution": "Some of these results are doubtful; see the notes after them.", "structure": {"cell": {"a": 5.902, "b": 9.721, "c": 9.631}, "sites": [["Ra", "4d", 0, 0.2494, 0], ["La", "2b", 0.5, 0, 0.422], ["La", "4e", 0.5, 0.1745, 0.7494], ["Cu", "2a", 0, 0, 0.2444], ["Cu", "2a", 0, 0, 0.7529], ["Am", "2b", 0.5, 0, 0.0758], ["O", "4c", 0.2404, 0, 0.613], ["O", "4c", 0.2419, 0, 0.8929], ["O", "4e", 0.5, 0.2497, 0.9968], ["O", "8f", 0.2423, 0.136, 0.2433]], "relaxed_in": "r²SCAN+U (U = 3 eV on Cu)", "before_relaxation": {"source": "a guess, made by putting other elements into another crystal's structure, with its cell estimated from like compounds, by learned potentials and a fit to DFT's volumes", "space_group": "Amm2", "cell": {"a": 5.895, "b": 9.688, "c": 9.695}, "sites": [["Ra", "4d", 0, 0.2481, 0], ["La", "2b", 0.5, 0, 0.4251], ["La", "4e", 0.5, 0.1754, 0.7502], ["Cu", "2a", 0, 0, 0.248], ["Cu", "2a", 0, 0, 0.7506], ["Am", "2b", 0.5, 0, 0.0751], ["O", "4c", 0.2385, 0, 0.6089], ["O", "4c", 0.2395, 0, 0.8919], ["O", "4e", 0.5, 0.2481, 0.9987], ["O", "8f", 0.2405, 0.1386, 0.2463]]}}, "values": {"formation_energy_eV_per_atom": -2.847, "energy_above_hull_meV_per_atom": 54, "band_gap_eV": 0.57, "gap_is_direct": true, "least_direct_gap_eV": 0.57, "density_g_per_cm3": 8.41, "volume_Å3_per_atom": 15.35, "magnetic_order": "ferrimagnetic", "kind_of_order_is_decided_in_this_method": false, "net_moment_μB_per_formula_unit": 4.0, "formation_energy_with_spin_orbit_eV_per_atom": -2.856, "band_gap_with_spin_orbit_eV": 0.32, "dimensions_of_bonding": 3, "is_polar": true, "nearest_neighbours_Å": {"Cu–O": 1.95, "Am–O": 2.33, "La–O": 2.39, "Ra–O": 2.95}, "neighbours": {"Ra": "10 O at 2.95 to 3.07 Å", "La1 and La2": "8 O at 2.39 to 2.67 Å", "Cu1 and Cu2": "4 O at 1.95 to 1.96 Å [CuO₄ square, angles 85 to 95°]", "Am": "8 O (2 at 2.33, 2 at 2.54 and 4 at 2.58 Å)", "O1": "1 Cu at 1.96 Å, 3 La (1 at 2.39 and 2 at 2.64 Å) and 2 Ra at 3.02 Å", "O2 and O4": "1 Cu at 1.95 to 1.96 Å, 1 Am at 2.33 to 2.58 Å, 2 La at 2.39 to 2.67 Å and 2 Ra at 2.96 to 3.07 Å", "O3": "3 La (1 at 2.49 and 2 at 2.54 Å), 1 Am at 2.54 Å and 2 Ra at 2.95 Å"}, "shortest_distances_of_other_pairs_Å": {"La–Am": 3.33, "Cu–Am": 3.37, "Ra–Cu": 3.38, "La–La": 3.39, "La–Cu": 3.4, "Ra–La": 3.88, "Ra–Am": 3.89}, "lowest_mixture_of_other_formulas": [{"formula": "Ra2LaAmO6", "space_group": "I4/m", "share_of_atoms": 0.556, "formation_energy_eV_per_atom": -3.16, "structure_is_by_analogy": true}, {"formula": "La2CuO4", "space_group": "I4/mmm", "share_of_atoms": 0.389, "formation_energy_eV_per_atom": -2.946, "structure_is_from": "the Materials Project"}, {"formula": "Cu", "share_of_atoms": 0.056}], "energy_above_that_mixture_meV_per_atom": 54}, "notes_on_the_results": {"notes": ["Through its 10 O, Ra shares faces with 6 La and 2 Am, edges with 4 Ra and 4 Cu, and corners with 2 Ra, 6 La and 2 Am. Through its 8 O, La1 shares faces with 4 Ra, 4 La and 1 Am, edges with 2 Cu, and corners with 4 Ra, 2 Cu and 2 Am. Through its 8 O, La2 shares faces with 4 Ra, 3 La and 2 Am, edges with 2 Cu, and corners with 4 Ra, 2 La and 2 Cu. Through its 4 O, Cu1 shares edges with 4 Ra, 2 La and 2 Am, and corners with 4 La. Through its 4 O, Cu2 shares edges with 4 Ra and 4 La, and corners with 2 La and 2 Am. Through its 8 O, Am shares faces with 4 Ra and 5 La, edges with 2 Cu, and corners with 4 Ra, 2 La and 2 Cu.", "The formation energy is relative to bcc Ra, double hcp La, Cu's fitted energy, distorted double hcp Am (antiferromagnetic in r²SCAN, unlike the real metal) and O₂'s fitted energy.", "The relaxed crystal is itself among the listed phases, one built by analogy with a form of Ba₂La₃NdCu₂O₁₀.", "The lowest calculated mixture of competing phases rests on the fitted energy of Cu, with which that metal's compounds are usually off by 0.1 eV for each of its atoms, and seldom by over 0.3. Alloys and other metal-rich compounds of Cu are left out in r²SCAN+U, and one of them might lower the mixture.", "The magnetic order is undecided, since the lowest states are too close to rank with confidence.", "The gap depends on the order: in r²SCAN+U and on the same k-points, another state, with opposed spins and no net moment, has a gap that is 0.08 eV wider.", "Occupations of the d shells' natural orbitals, out of 1 for each spin, with U = 3 eV on Cu: Cu1, majority 1.00 × 2, 0.99 × 2, 0.97 and minority 1.00 × 2, 0.99, 0.96, 0.44; Cu2, majority 1.00 × 2, 0.99 × 2, 0.97 and minority 1.00 × 2, 0.99, 0.96, 0.47.", "The electrons with a U may settle in several states, and this is the lowest that a search found in this cell.", "The band gap is direct, at the zone-boundary point k = (0.5, 1, 0). Both edges of the gap belong to the majority spin. r²SCAN puts the filled 5f levels of americium too high and the empty ones too low, so the real gap may be much wider than r²SCAN's, as it was by 1.5 to 2 eV in our tests of three dioxides. Here k is in the reciprocal axes of the conventional cell.", "A run with spin–orbit coupling can settle in several states, so it was started both afresh and from the saved density of a run without the coupling. The start from the density gives the values with the coupling, since it ended 15 meV per Am atom below the fresh start, which had a gap of 0.36 eV. These starts can't rule out a still lower state. Each run that read the density was on the DFT code, and its time includes a repeat of the run that saved it."]}, "run_times": {"relaxation_and_ground_state": ["r²SCAN+U single point, 11 runs (18 atoms, spin-polarised): from 45 s (16 k-points, light settings) to 4.5 min (75 k-points, light settings) on 4 vCPUs (Intel Xeon), summing to 33 min.", "r²SCAN+U single point, 19 runs (spin-polarised): from 48 s (18 atoms, 108 k-points, light settings) to 13 min (36 atoms, 54 k-points, light settings) on 16 vCPUs (Intel Xeon), summing to 43 min.", "r²SCAN+U search for the lowest filling of the orbitals, 2 runs (18 atoms, 3×3×3 k-mesh, spin-polarised, light settings): 68 s to 7.1 min each on 4 vCPUs (Intel Xeon).", "r²SCAN+U relaxation (18 atoms, 75 k-points, spin-polarised, 8 steps): 4.3 min on 16 vCPUs (Intel Xeon).", "r²SCAN+U single point with band energies, 3 runs (18 atoms, spin-polarised): from 78 s (48 k-points, bands at 16 k-points) to 4.9 min (128 k-points, bands at 77 k-points) on 16 vCPUs (Intel Xeon), summing to 7.8 min.", "r²SCAN+U+SOC single point with band energies, 3 runs (18 atoms, 48 k-points): from 4.8 min (bands at 16 k-points) to 24 min (with a search for the band edges over many further k-points) on 16 vCPUs (Intel Xeon), summing to 37 min.", "r²SCAN+U+SOC single point with band energies (18 atoms, 48 k-points, bands at 16 k-points): 14 min on 4 vCPUs (Intel Xeon).", "Together these used 28 vCPU-hours."]}}